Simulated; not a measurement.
{"property": "core-level binding energies and their shifts (XPS)", "surface": "bare CoSi₂(111), ending in a Si–Co–Si trilayer", "species": "HCOOH (formic acid), adsorbed whole. 1 of its O is bonded to 1 Si of the surface.", "structure_from": "r²SCAN+rVV10 in our DFT code relaxed it, after a search with a learned potential. It's the lowest structure found in which the adsorbate stays whole, but the search also met a lower product of a reaction. In that functional it lies at -0.87 eV from the clean slab and the free adsorbate.", "series": ["Core levels after adsorption of the carboxylic acids, RCOOH, on bare CoSi₂(111), ending in a Si–Co–Si trilayer, changing the group R", "Core levels after adsorption of HCOOH on bare silicides and aluminides, changing the compound"], "slab": "The slab was cut from the bulk crystal, with 3 Si–Co–Si trilayers. The lowest is held at the bulk's places. Here its cell has 54 Si, 27 Co, 2 O, C and 2 H in all, on 1.10 nm², which makes 0.91 of the added species per nm².", "definition": "A binding energy is the energy that takes one electron out of that atom's core shell, with the other electrons relaxed and the nuclei held, as in the main line of an X-ray photoelectron spectrum (XPS). It counts from the Fermi level. For a shift from a gas, the clean face's work function is added. A shift is this line less the other, so that a positive one is a higher binding energy. Its initial-state part is the change in the depth of the shell's Kohn–Sham level without a hole, and its final-state part is the rest, which is negative where the hole is better screened. Satellites, multiplets and vibrations are left out.", "method": "Plane-wave PAW DFT in VASP 6.6.1, in r²SCAN, RPBE and PBEsol, all on that one structure, with a cutoff of 450 eV, real-space projectors, Gaussian smearing of 0.15 eV, a shifted 3×3 mesh, and the Coulomb kernel cut off across the vacuum. The PAW files are Si_GW, Co, O, C and H. Each energy is the difference of two self-consistent total energies, with and without the hole (ΔSCF). The hole is spherical and has no spin, and the rest of the core is frozen. The runs have no spin. The electron goes to the Fermi level. Our own classical correction, for a charge and its mirror image with the calculated dipole, takes out the repulsion of the hole's periodic images. Charges are Bader's, from critic2, and count the hole's own. They're only a rough guide to a shift, since a hole makes its atom's basin swell, and the border between two atoms of one element moves easily. So a species' gain of Bader electrons overstates what the hole draws from the slab, most of all where its atom is bonded to the surface. A bond here is a distance within about 0.4 Å of the sum of two covalent radii.", "scale": "The calculation gives only differences, so each functional is made to match one measured line of each element, which no shift depends on: O 1s at 539.9 eV in H2O gas (as given by Ozaki et al., 2016); C 1s at 290.84 eV in CH4 gas (as given by Wang and Chong, 2025); Si 2p3/2 at 107.1 eV in SiH4 gas (our estimate from the 107.3 eV that Ozaki et al., 2016 give for Si 2p, which we take for the doublet's centre); Co 2p3/2 at 778.06 eV from the Fermi level in CoTe₂ (as given by Shelke et al., 2025).", "known_errors": "Our lab check was on faces of metals, clean and with atoms or small molecules. r²SCAN missed 19 measured shifts of the substrate's own top atoms by 0.07 eV on average, or 20% of their mean size (RPBE by 0.06 eV and PBEsol by 0.06 eV), and by 0.1 at most, and had the right sign in 15 of the 15 of 0.2 eV or more. It missed 34 binding energies by 0.20 eV on average, or 0.05% (RPBE by 0.26 eV and PBEsol by 0.27 eV), and by 0.7 at most. In a change of those from one species or surface to another it missed by 0.29 eV, or 23% of the changes' mean size. That met our own marks. It had no case like this one, with such a species on this sort of substrate, so these values' errors may be larger. The scale of Co is set in a metallic crystal, and carries over to other materials less well. On such scales r²SCAN's binding energies of gases were off from measurements by -0.1 to +0.1 eV for Sn, -1.2 to -0.3 eV for Ti, -1.1 to -0.3 eV for Cr, +0.3 to +0.4 eV for Fe and +0.2 to +0.9 eV for Co (at most 0.3%), and no other element was tested. A distance between such a line and another element's has that error too, and shifts between like compounds should be surer. On the molecules by which we chose the PAW files, r²SCAN's shifts differed on average from those of all-electron PySCF, whose whole core relaxes, by 0.03 eV for O (2%; 8 molecules; 0.05 eV in the final-state part alone), 0.05 eV for C (1%; 10 molecules; 0.03 eV in the final-state part alone), 0.18 eV for Si (7%; 6 molecules; 0.11 eV in the final-state part alone) and 0.04 eV for Co (5%; 2 molecules; 0.17 eV in the final-state part alone). In tests on Al, Cu or Ru, a line moved by 0.02 eV on average and 0.07 at most with the holes twice as far apart, at the same coverage (6 holes, in PBEsol); by 0.01 eV on average and 0.02 at most with a finer k-mesh (6 holes, in PBEsol); by 0.04 eV on average and 0.14 at most with a cutoff of 600 eV and exact projectors (6 holes, in r²SCAN). At the top of a tall species the holes' distance moved one by 0.11 eV. No thicker slab of a metal was tested. No shift of a surface species from a free molecule was checked against measurements, and such a one also has the error of the face's vacuum level. The lines are for this coverage, and include the field of the species in the other cells. In three PBEsol tests outside metals, a quarter of the coverage moved a line by 0.14 to 0.37 eV, or 14 to 27% of the species' change to the vacuum level. A line also depends on its structure: bonds 0.02 Å shorter moved one molecule's Hf 4f by 0.22 eV.", "substrate": {"about": "Its own lines are of a hole in a supercell of 81 atoms of the bulk crystal, at the slab's calculated lattice. The scales' crystals have lattices of their own, so even a pure metal's line can differ a little from the one that sets its scale.", "binding_energy_eV": {"Co 2p3/2": {"r²SCAN": 778.54, "RPBE": 778.61, "PBEsol": 778.59}, "Si 2p3/2": {"r²SCAN": 99.39, "RPBE": 99.5, "PBEsol": 99.58}}, "clean_face's_work_function_eV": {"r²SCAN": 5.29, "RPBE": 5.06, "PBEsol": 5.2}, "work_function_with_the_species_in_r²SCAN_eV": 4.37}, "lines": [{"line": "O 1s", "atom": "O1", "which_is": "O in HCOOH, bonded to C, and to Si of the surface", "atoms_like_it_with_itself": 1, "bond_lengths_ang": {"C": [1.25], "surface Si": [1.84]}, "height_over_the_clean_face's_outermost_heavy_atom_ang": 1.7, "binding_energy_eV": {"r²SCAN": 533.13, "RPBE": 532.98, "PBEsol": 533.1}, "shifts": [{"from": "free HCOOH's O bonded to C", "eV": {"r²SCAN": -0.46, "RPBE": -0.76, "PBEsol": -0.66}, "initial-state_part_in_r²SCAN_eV": 3.11, "final-state_part_in_r²SCAN_eV": -3.57}], "in_r²SCAN": {"bader_charge_without_and_with_the_hole_e": [-1.34, -0.83], "species'_gain_of_bader_electrons_with_the_hole": 0.65, "correction_for_the_hole's_images_already_included_eV": 0.0}}, {"line": "C 1s", "atom": "C2", "which_is": "C in HCOOH, bonded to H and 2 O", "atoms_like_it_with_itself": 1, "bond_lengths_ang": {"H": [1.09], "O": [1.25, 1.28]}, "height_over_the_clean_face's_outermost_heavy_atom_ang": 2.7, "binding_energy_eV": {"r²SCAN": 287.47, "RPBE": 287.25, "PBEsol": 287.34}, "shifts": [{"from": "free HCOOH's C bonded to H and 2 O", "eV": {"r²SCAN": -2.97, "RPBE": -3.13, "PBEsol": -3.04}, "initial-state_part_in_r²SCAN_eV": 2.4, "final-state_part_in_r²SCAN_eV": -5.37}], "in_r²SCAN": {"bader_charge_without_and_with_the_hole_e": [1.63, 0.36], "species'_gain_of_bader_electrons_with_the_hole": 1.08, "correction_for_the_hole's_images_already_included_eV": 0.0}}, {"line": "O 1s", "atom": "O3", "which_is": "O in HCOOH, bonded to H and C", "atoms_like_it_with_itself": 1, "bond_lengths_ang": {"H": [1.04], "C": [1.28]}, "height_over_the_clean_face's_outermost_heavy_atom_ang": 2.6, "binding_energy_eV": {"r²SCAN": 533.38, "RPBE": 533.29, "PBEsol": 533.33}, "shifts": [{"from": "free HCOOH's O bonded to H and C", "eV": {"r²SCAN": -2.08, "RPBE": -2.3, "PBEsol": -2.24}, "initial-state_part_in_r²SCAN_eV": 1.75, "final-state_part_in_r²SCAN_eV": -3.83}], "in_r²SCAN": {"bader_charge_without_and_with_the_hole_e": [-1.21, -0.77], "species'_gain_of_bader_electrons_with_the_hole": 0.83, "correction_for_the_hole's_images_already_included_eV": -0.01}}, {"line": "Si 2p3/2", "atom": "Si4", "which_is": "surface Si bonded to 3 Co and 3 Si, and to O of the species", "atoms_like_it_with_itself": 1, "bond_lengths_ang": {"Co": [2.26, 2.28, 2.28], "Si": [2.57, 2.59, 2.59], "species O": [1.84]}, "height_over_the_clean_face's_outermost_heavy_atom_ang": -0.1, "binding_energy_eV": {"r²SCAN": 99.71, "RPBE": 99.78, "PBEsol": 99.86}, "shifts": [{"from": "the substrate's own line", "eV": {"r²SCAN": 0.33, "RPBE": 0.28, "PBEsol": 0.28}, "initial-state_part_in_r²SCAN_eV": 0.33, "final-state_part_in_r²SCAN_eV": 0.0}], "in_r²SCAN": {"bader_charge_without_and_with_the_hole_e": [0.93, 0.11], "correction_for_the_hole's_images_already_included_eV": 0.0}}], "agreement_of_the_functionals": {"shifts_whose_sign_they_agree_on": 4, "shifts_whose_sign_they_disagree_on": 0, "their_mean_span": "0.18 eV, or 12% of the shifts' mean size"}, "clean_face's_top_atoms'_binding_energies_in_r²SCAN_eV": ["Si bonded to 3 Co and 3 Si, 0.0 Å deep: 98.54", "Si bonded to 4 Co and 3 Si, 1.4 Å deep: 99.23", "Si bonded to 4 Co, 2.9 Å deep: 99.33"], "structure": {"about": "In Å, with z along the outward normal. The atoms with lines are numbered, and the rest of the species and the slab's nearest atoms follow.", "cell_ang": [[11.259, 0.0, 0.0], [-5.629, 9.75, 0.0], [0.0, 0.0, 22.0]], "atoms": ["O1 0.00 0.00 0.00", "C2 -0.72 0.41 0.94", "O3 -1.82 1.04 0.84", "Si4 -0.26 0.15 -1.81", "H -2.08 1.19 -0.15", "H -0.38 0.21 1.96", "Co -2.14 1.24 -2.41", "Co -0.28 -2.02 -2.52", "Co 1.61 1.25 -2.52", "Si 1.62 -0.93 -3.18", "Si -0.28 2.34 -3.19", "Si -2.17 -0.92 -3.19", "Si -4.02 0.17 -1.76", "Si -2.15 3.40 -1.75"]}, "run_times": ["the ground state of a slab in VASP, in PBEsol and then RPBE and then r²SCAN (86 atoms): 1,639 s on 16 vCPUs (AMD EPYC).", "a core hole of a slab in VASP, in PBEsol and then RPBE and then r²SCAN, 4 runs (86 atoms): 1,149 to 1,901 s each on 16 vCPUs (AMD EPYC, Intel Xeon)."]}